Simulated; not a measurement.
{"formula": "NaSbTe2", "space_group": "R-3m", "property": "orbital make-up of the electronic states", "method": {"name": "r²SCAN+rVV10, with Löwdin's projections of the states", "program": "our DFT code", "known_error": "In our tests on 61 crystals, our DFT code and VASP agreed within 0.05 eV on a centre and 1 point on a share nine times in ten, but another choice of orbitals often changes a share by 10 to 60% of itself, and typically moves a centre by 0.1 eV, or by 0.3 for an early metal's d and 0.7 for a metal's p."}, "notes": ["Our DFT code projects the states on free atoms' orbitals, made orthogonal by Löwdin's method, and our own script averages over energy, so counts and shares are approximate.", "A shell's centre is the mean energy of the middle 80% of its filled states, over all its element's atoms, and its marks are the means around their 10% and 90% points. Its count includes its share of the bonds, so a formally empty shell has one too.", "Energies are from the valence-band top, and states are counted down to −17 eV. A shell may have gaps between its marks, so its centre is a mean and needn't be a level. Weight in a distant band can pull a mark far out, and the centre too.", "The shares of the highest filled and the lowest empty state are means over any states that are degenerate with them. Those within 0.3 eV can differ, since a flatter band nearby can outweigh that state.", "The rest of the states lies in shells that aren't named, such as most elements' outer s, or in no orbital, as between the atoms. Most metals' empty p shells aren't projected on, so their neighbours' counts and shares take in part of that weight.", "These states are calculated without spin–orbit coupling, which would split Sb 5p and Te 5p.", "The remaining notes are on the crystal's structure and ground state.", "Without spin–orbit coupling, a narrow gap in r²SCAN+rVV10 of a compound of Sb, Te, Hg or Tl can be too wide as well as too narrow.", "With spin–orbit coupling a gap in r²SCAN+rVV10 is usually too narrow, so it needn't be nearer the real one than the gap without."], "values": {"filled_shells": {"Sb 5s": {"electrons_per_atom": 2.0, "centre_eV": -8.46, "lower_mark_eV": -12.0, "upper_mark_eV": -1.0}, "Sb 5p": {"electrons_per_atom": 2.6, "centre_eV": null, "lower_mark_eV": null, "upper_mark_eV": -2.1}, "Te 5s": {"electrons_per_atom": 1.8, "centre_eV": -10.71, "lower_mark_eV": -11.9, "upper_mark_eV": -7.5}, "Te 5p": {"electrons_per_atom": 4.6, "centre_eV": -2.1, "lower_mark_eV": -4.6, "upper_mark_eV": -0.6}}, "shares_within_0.3_eV_of_the_valence_band_top_percent": {"Te 5p": 81, "Sb 5s": 15, "Sb 5p": 1, "the rest": 2}, "shares_within_0.3_eV_of_the_conduction_band_bottom_percent": {"Sb 5p": 57, "Te 5p": 18, "Te 5s": 15, "the rest": 10}, "shares_of_the_highest_filled_state_percent": {"Te 5p": 82, "Sb 5s": 16, "the rest": 2}, "shares_of_the_lowest_empty_state_percent": {"Sb 5p": 64, "Te 5s": 22, "Te 5p": 6, "the rest": 9}}, "structure": {"cell": {"a": 4.373, "c": 22.466}, "sites": [["Na", "3a", 0, 0, 0], ["Sb", "3b", 0, 0, 0.5], ["Te", "6c", 0, 0, 0.2452]], "relaxed_in": "r²SCAN+rVV10", "starting_structure": "a calculated one from the Materials Project"}, "ground_state": {"method": "r²SCAN+rVV10", "program": "our DFT code", "energy_above_hull_meV_per_atom": 0, "magnetic_order": "none"}, "notes_on_the_results": {"notes": ["Part of Sb 5p lies far down, among the s bands, which pull its lower mark down to −9.0 eV, and can pull its centre too, which comes out at −3.76 eV, so neither is given as a value."]}, "run_times": {"this_property": ["Our DFT code, r²SCAN+rVV10 single point with density of states (4 atoms, 8×8×8 k-mesh, 15×15×15 k-mesh for the density of states): 10 s on 16 vCPUs (Intel Xeon)."]}}